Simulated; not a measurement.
{"material": "amorphous Nb₀.₇Mg₀.₃O₂.₀₅ on 4H-SiC", "family": "amorphous insulators on GaN and silicon carbide", "design": {"channel": "4H-SiC", "host": "Nb", "guest": "Mg", "share": 0.3, "nitrogen": 0}, "what": "one periodic stack of amorphous Nb₀.₇Mg₀.₃O₂.₀₅ and 4H-SiC(0001), with two interfaces", "formula": "Mg9Nb22C120H24O76Si120", "method": "Quenched from the melt with the learned potential PET-MAD, and partly relaxed in r²SCAN with the channel's inner planes held. The barriers use this stack's line-up, HSE06 edges for the channel, and dielectric-dependent PBE0 edges for the vibrating glass. The channel is two mirrored halves, whose backs are capped with hydrogen and face each other across a gap.", "check_against_measurements": {"summary": "Barriers for holes were compared with 18 photoemission values from three groups, mostly of simple oxides on GaN. A change of insulator within one group's values was 0.63 eV off, against 1.03 eV for predicting no change, but among the metal oxides alone it was hardly better than predicting no change. Barriers for electrons failed the same check (1.6 eV off, no better than no change), and oxynitrides, the interface's own dipole and the other properties are unchecked.", "properties": {"barrier for holes": {"bar": "missed, with an error in a change of 0.63 eV, where 0.5 was allowed and predicting no change gives 1.03", "least_change_taken_as_resolved": "0.65 eV"}}, "failed": {"barrier for electrons": "an error in a change of 1.63 eV, against a bar of 0.50 and 1.60 for predicting no change"}}, "known_limit": "Against 12 measured cases on GaN and SiC, ten of this method's conduction edges were within about 0.8 eV, as often high as low. MgO's was about 3 eV too low, and that of an oxide of Al and Ti 1.5 eV too high. So a change in the barrier for electrons between insulators was no better than predicting none.", "caveats": ["By our own rule, a cell is partly crystallised if its cations' strongest Bragg peak is over half a perfect crystal's. Glassy ones have 0.15 to 0.4 of it, and some lie between.", "The hybrid's gaps of these glasses can miss those of real films by about 2 eV either way. Silica's is 9.9 eV against a measured 8.9 (Afanas'ev and Stesmans, 2000), and MgO's barriers on GaN are 2.3 eV for holes and 0.1 for electrons, against a measured 1.2 and 2.8 (Supardan and colleagues, 2019)."], "quench_ps": 13.8, "partly_crystallised": false, "strongest_bragg_peak_of_the_cations": 0.39, "barriers_ev": {"electrons": -0.033, "holes": 2.44}, "r2scan_gap_at_one_k_point_ev": 2.053, "largest_force_left_ev_angstrom": 0.039, "structure_from_learned_potential": {"lattice_angstrom": [[9.228, 5.328, 0.0], [-9.228, 5.328, 0.0], [0.0, 0.0, 48.181]], "sites_fractional": [["Si", 0.9937, 0.4972, 0.5677], ["Si", 0.1656, 0.834, 0.567], ["Si", 0.9993, 0.0029, 0.5697], ["Si", 0.1664, 0.3341, 0.5705], ["Si", 0.3323, 0.6677, 0.5682], ["Si", 0.3297, 0.1664, 0.5683], ["Si", 0.5017, 0.5053, 0.569], ["Si", 0.6642, 0.8341, 0.5693], ["Si", 0.4972, 0.0037, 0.5691], ["Si", 0.6598, 0.3331, 0.5687], ["Si", 0.8293, 0.6703, 0.5689], ["Si", 0.8285, 0.1621, 0.5705], ["C", 0.1637, 0.6652, 0.5555], ["C", 0.3315, 0.0006, 0.5551], ["C", 0.1651, 0.1687, 0.5558], ["C", 0.332, 0.5008, 0.5563], ["C", 0.4983, 0.8361, 0.5564], ["C", 0.4959, 0.3349, 0.5557], ["C", 0.6652, 0.6696, 0.5551], ["C", 0.8312, 0.9989, 0.556], ["C", 0.6654, 0.1683, 0.5562], ["C", 0.8286, 0.5009, 0.5564], ["C", 0.9987, 0.8347, 0.5561], ["C", 0.997, 0.3312, 0.557], ["Si", 0.1662, 0.6662, 0.5163], ["Si", 0.3333, 0.0002, 0.5162], ["Si", 0.1663, 0.1673, 0.5168], ["Si", 0.333, 0.4997, 0.5169], ["Si", 0.5, 0.8341, 0.5168], ["Si", 0.499, 0.3337, 0.5166], ["Si", 0.6665, 0.6674, 0.5164], ["Si", 0.833, 0.9997, 0.5169], ["Si", 0.6667, 0.1668, 0.5169], ["Si", 0.8321, 0.5, 0.5167], ["Si", 0.9994, 0.8338, 0.5166], ["Si", 0.9994, 0.3324, 0.5171], ["C", 0.1667, 0.5, 0.5036], ["C", 0.3333, 0.8333, 0.5036], ["C", 0.1667, 1.0, 0.5036], ["C", 0.3333, 0.3333, 0.5036], ["C", 0.5, 0.6667, 0.5036], ["C", 0.5, 0.1667, 0.5036], ["C", 0.6667, 0.5, 0.5036], ["C", 0.8333, 0.8333, 0.5036], ["C", 0.6667, 1.0, 0.5036], ["C", 0.8333, 0.3333, 0.5036], ["C", 0.0, 0.6667, 0.5036], ["C", 0.0, 0.1667, 0.5036], ["Si", 0.1667, 0.5, 0.4643], ["Si", 0.3333, 0.8333, 0.4643], ["Si", 0.1667, 1.0, 0.4643], ["Si", 0.3333, 0.3333, 0.4643], ["Si", 0.5, 0.6667, 0.4643], ["Si", 0.5, 0.1667, 0.4643], ["Si", 0.6667, 0.5, 0.4643], ["Si", 0.8333, 0.8333, 0.4643], ["Si", 0.6667, 1.0, 0.4643], ["Si", 0.8333, 0.3333, 0.4643], ["Si", 0.0, 0.6667, 0.4643], ["Si", 0.0, 0.1667, 0.4643], ["C", 0.1667, 0.6667, 0.4512], ["C", 0.3333, 0.0, 0.4512], ["C", 0.1667, 0.1667, 0.4512], ["C", 0.3333, 0.5, 0.4512], ["C", 0.5, 0.8333, 0.4512], ["C", 0.5, 0.3333, 0.4512], ["C", 0.6667, 0.6667, 0.4512], ["C", 0.8333, 0.0, 0.4512], ["C", 0.6667, 0.1667, 0.4512], ["C", 0.8333, 0.5, 0.4512], ["C", 0.0, 0.8333, 0.4512], ["C", 0.0, 0.3333, 0.4512], ["Si", 0.1667, 0.6667, 0.412], ["Si", 0.3333, 0.0, 0.412], ["Si", 0.1667, 0.1667, 0.412], ["Si", 0.3333, 0.5, 0.412], ["Si", 0.5, 0.8333, 0.412], ["Si", 0.5, 0.3333, 0.412], ["Si", 0.6667, 0.6667, 0.412], ["Si", 0.8333, 0.0, 0.412], ["Si", 0.6667, 0.1667, 0.412], ["Si", 0.8333, 0.5, 0.412], ["Si", 0.0, 0.8333, 0.412], ["Si", 0.0, 0.3333, 0.412], ["C", 1.0, 0.5, 0.399], ["C", 0.1667, 0.8333, 0.399], ["C", 0.0, 0.0, 0.399], ["C", 0.1667, 0.3333, 0.399], ["C", 0.3333, 0.6667, 0.399], ["C", 0.3333, 0.1667, 0.399], ["C", 0.5, 0.5, 0.399], ["C", 0.6667, 0.8333, 0.399], ["C", 0.5, 1.0, 0.399], ["C", 0.6667, 0.3333, 0.399], ["C", 0.8333, 0.6667, 0.399], ["C", 0.8333, 0.1667, 0.399], ["Si", 1.0, 0.5, 0.3597], ["Si", 0.1667, 0.8333, 0.3597], ["Si", 0.0, 0.0, 0.3597], ["Si", 0.1667, 0.3333, 0.3597], ["Si", 0.3333, 0.6667, 0.3597], ["Si", 0.3333, 0.1667, 0.3597], ["Si", 0.5, 0.5, 0.3597], ["Si", 0.6667, 0.8333, 0.3597], ["Si", 0.5, 1.0, 0.3597], ["Si", 0.6667, 0.3333, 0.3597], ["Si", 0.8333, 0.6667, 0.3597], ["Si", 0.8333, 0.1667, 0.3597], ["C", 0.1667, 0.6667, 0.3467], ["C", 0.3333, 0.0, 0.3467], ["C", 0.1667, 0.1667, 0.3467], ["C", 0.3333, 0.5, 0.3467], ["C", 0.5, 0.8333, 0.3467], ["C", 0.5, 0.3333, 0.3467], ["C", 0.6667, 0.6667, 0.3467], ["C", 0.8333, 0.0, 0.3467], ["C", 0.6667, 0.1667, 0.3467], ["C", 0.8333, 0.5, 0.3467], ["C", 0.0, 0.8333, 0.3467], ["C", 0.0, 0.3333, 0.3467], ["H", 0.1667, 0.6667, 0.3244], ["H", 0.3333, 0.0, 0.3244], ["H", 0.1667, 0.1667, 0.3244], ["H", 0.3333, 0.5, 0.3244], ["H", 0.5, 0.8333, 0.3244], ["H", 0.5, 0.3333, 0.3244], ["H", 0.6667, 0.6667, 0.3244], ["H", 0.8333, 0.0, 0.3244], ["H", 0.6667, 0.1667, 0.3244], ["H", 0.8333, 0.5, 0.3244], ["H", 0.0, 0.8333, 0.3244], ["H", 0.0, 0.3333, 0.3244], ["Si", 0.9981, 0.5036, 0.9997], ["Si", 0.166, 0.8343, 0.9988], ["Si", 0.0033, 0.0041, 0.9994], ["Si", 0.1669, 0.3332, 0.9989], ["Si", 0.3371, 0.6721, 0.9989], ["Si", 0.3349, 0.1715, 0.0002], ["Si", 0.5022, 0.5014, 0.0], ["Si", 0.6666, 0.8359, 0.9994], ["Si", 0.5045, 0.0028, 0.9995], ["Si", 0.6639, 0.3315, 0.0004], ["Si", 0.8306, 0.6669, 0.0016], ["Si", 0.8336, 0.1717, 0.9996], ["C", 0.1677, 0.6688, 0.0121], ["C", 0.3337, 0.0011, 0.0114], ["C", 0.1678, 0.1688, 0.0135], ["C", 0.3341, 0.5022, 0.0116], ["C", 0.5015, 0.8359, 0.0133], ["C", 0.5008, 0.3354, 0.0137], ["C", 0.6661, 0.6693, 0.0133], ["C", 0.8348, 0.0033, 0.0119], ["C", 0.6673, 0.1684, 0.0137], ["C", 0.831, 0.4997, 0.0133], ["C", 0.0003, 0.8348, 0.0127], ["C", 0.0017, 0.3375, 0.012], ["Si", 0.1671, 0.6672, 0.0518], ["Si", 0.3332, 0.9999, 0.0516], ["Si", 0.1668, 0.1671, 0.0522], ["Si", 0.3333, 0.5003, 0.0516], ["Si", 0.5003, 0.8338, 0.0521], ["Si", 0.5001, 0.3337, 0.0525], ["Si", 0.6662, 0.6671, 0.0524], ["Si", 0.8335, 0.0007, 0.0517], ["Si", 0.6667, 0.1668, 0.0524], ["Si", 0.8328, 0.4995, 0.0524], ["Si", 0.0005, 0.834, 0.0521], ["Si", 0.0004, 0.3341, 0.0517], ["C", 0.1667, 0.5, 0.0652], ["C", 0.3333, 0.8333, 0.0652], ["C", 0.1667, 1.0, 0.0652], ["C", 0.3333, 0.3333, 0.0652], ["C", 0.5, 0.6667, 0.0652], ["C", 0.5, 0.1667, 0.0652], ["C", 0.6667, 0.5, 0.0652], ["C", 0.8333, 0.8333, 0.0652], ["C", 0.6667, 1.0, 0.0652], ["C", 0.8333, 0.3333, 0.0652], ["C", 0.0, 0.6667, 0.0652], ["C", 0.0, 0.1667, 0.0652], ["Si", 0.1667, 0.5, 0.1045], ["Si", 0.3333, 0.8333, 0.1045], ["Si", 0.1667, 1.0, 0.1045], ["Si", 0.3333, 0.3333, 0.1045], ["Si", 0.5, 0.6667, 0.1045], ["Si", 0.5, 0.1667, 0.1045], ["Si", 0.6667, 0.5, 0.1045], ["Si", 0.8333, 0.8333, 0.1045], ["Si", 0.6667, 1.0, 0.1045], ["Si", 0.8333, 0.3333, 0.1045], ["Si", 0.0, 0.6667, 0.1045], ["Si", 0.0, 0.1667, 0.1045], ["C", 0.1667, 0.6667, 0.1176], ["C", 0.3333, 0.0, 0.1176], ["C", 0.1667, 0.1667, 0.1176], ["C", 0.3333, 0.5, 0.1176], ["C", 0.5, 0.8333, 0.1176], ["C", 0.5, 0.3333, 0.1176], ["C", 0.6667, 0.6667, 0.1176], ["C", 0.8333, 0.0, 0.1176], ["C", 0.6667, 0.1667, 0.1176], ["C", 0.8333, 0.5, 0.1176], ["C", 0.0, 0.8333, 0.1176], ["C", 0.0, 0.3333, 0.1176], ["Si", 0.1667, 0.6667, 0.1568], ["Si", 0.3333, 0.0, 0.1568], ["Si", 0.1667, 0.1667, 0.1568], ["Si", 0.3333, 0.5, 0.1568], ["Si", 0.5, 0.8333, 0.1568], ["Si", 0.5, 0.3333, 0.1568], ["Si", 0.6667, 0.6667, 0.1568], ["Si", 0.8333, 0.0, 0.1568], ["Si", 0.6667, 0.1667, 0.1568], ["Si", 0.8333, 0.5, 0.1568], ["Si", 0.0, 0.8333, 0.1568], ["Si", 0.0, 0.3333, 0.1568], ["C", 1.0, 0.5, 0.1697], ["C", 0.1667, 0.8333, 0.1697], ["C", 0.0, 0.0, 0.1697], ["C", 0.1667, 0.3333, 0.1697], ["C", 0.3333, 0.6667, 0.1697], ["C", 0.3333, 0.1667, 0.1697], ["C", 0.5, 0.5, 0.1697], ["C", 0.6667, 0.8333, 0.1697], ["C", 0.5, 1.0, 0.1697], ["C", 0.6667, 0.3333, 0.1697], ["C", 0.8333, 0.6667, 0.1697], ["C", 0.8333, 0.1667, 0.1697], ["Si", 1.0, 0.5, 0.209], ["Si", 0.1667, 0.8333, 0.209], ["Si", 0.0, 0.0, 0.209], ["Si", 0.1667, 0.3333, 0.209], ["Si", 0.3333, 0.6667, 0.209], ["Si", 0.3333, 0.1667, 0.209], ["Si", 0.5, 0.5, 0.209], ["Si", 0.6667, 0.8333, 0.209], ["Si", 0.5, 1.0, 0.209], ["Si", 0.6667, 0.3333, 0.209], ["Si", 0.8333, 0.6667, 0.209], ["Si", 0.8333, 0.1667, 0.209], ["C", 0.1667, 0.6667, 0.2221], ["C", 0.3333, 0.0, 0.2221], ["C", 0.1667, 0.1667, 0.2221], ["C", 0.3333, 0.5, 0.2221], ["C", 0.5, 0.8333, 0.2221], ["C", 0.5, 0.3333, 0.2221], ["C", 0.6667, 0.6667, 0.2221], ["C", 0.8333, 0.0, 0.2221], ["C", 0.6667, 0.1667, 0.2221], ["C", 0.8333, 0.5, 0.2221], ["C", 0.0, 0.8333, 0.2221], ["C", 0.0, 0.3333, 0.2221], ["H", 0.1667, 0.6667, 0.2443], ["H", 0.3333, 0.0, 0.2443], ["H", 0.1667, 0.1667, 0.2443], ["H", 0.3333, 0.5, 0.2443], ["H", 0.5, 0.8333, 0.2443], ["H", 0.5, 0.3333, 0.2443], ["H", 0.6667, 0.6667, 0.2443], ["H", 0.8333, 0.0, 0.2443], ["H", 0.6667, 0.1667, 0.2443], ["H", 0.8333, 0.5, 0.2443], ["H", 0.0, 0.8333, 0.2443], ["H", 0.0, 0.3333, 0.2443], ["O", 0.6585, 0.8258, 0.9655], ["O", 0.6263, 0.1532, 0.7497], ["Nb", 0.7684, 0.4736, 0.888], ["O", 0.4295, 0.1183, 0.8664], ["O", 0.7243, 0.3441, 0.8587], ["O", 0.5454, 0.7141, 0.9184], ["Nb", 0.923, 0.9334, 0.6858], ["O", 0.5663, 0.3233, 0.8075], ["Nb", 0.4998, 0.825, 0.9382], ["O", 0.4306, 0.2867, 0.653], ["O", 0.5122, 0.5269, 0.6027], ["O", 0.9602, 0.1466, 0.818], ["O", 0.6715, 0.3729, 0.6875], ["Nb", 0.5632, 0.4658, 0.6776], ["O", 0.1955, 0.1287, 0.7915], ["O", 0.0841, 0.6975, 0.6529], ["O", 0.4992, 0.0181, 0.6033], ["O", 0.9753, 0.5996, 0.9093], ["O", 0.0941, 0.1071, 0.705], ["O", 0.3665, 0.8652, 0.9164], ["O", 0.355, 0.6942, 0.9652], ["O", 0.7845, 0.3268, 0.9124], ["O", 0.6485, 0.315, 0.9662], ["Nb", 0.0041, 0.8354, 0.8839], ["Mg", 0.7, 0.6973, 0.9388], ["O", 0.4876, 0.8782, 0.6569], ["O", 0.9374, 0.4822, 0.6916], ["O", 0.9104, 0.796, 0.9207], ["O", 0.1864, 0.0225, 0.9148], ["O", 0.7892, 0.9491, 0.708], ["Nb", 0.1347, 0.1668, 0.9382], ["O", 0.0956, 0.0501, 0.6568], ["O", 0.6161, 0.0991, 0.6953], ["Mg", 0.1143, 0.1168, 0.8308], ["O", 0.7822, 0.475, 0.7486], ["O", 0.525, 0.0065, 0.9659], ["O", 0.2512, 0.7478, 0.6974], ["O", 0.0126, 0.0144, 0.6032], ["O", 0.3352, 0.0222, 0.6525], ["Mg", 0.6438, 0.9908, 0.6264], ["O", 0.1677, 0.8278, 0.6018], ["O", 0.1857, 0.8524, 0.8768], ["O", 0.0402, 0.2746, 0.7624], ["O", 0.9847, 0.525, 0.9659], ["Nb", 0.3639, 0.2958, 0.7912], ["O", 0.9241, 0.7779, 0.6987], ["Nb", 0.491, 0.3427, 0.9397], ["O", 0.018, 0.0155, 0.9657], ["Nb", 0.3369, 0.0052, 0.8997], ["O", 0.5754, 0.449, 0.872], ["O", 0.5012, 0.8746, 0.7204], ["O", 0.16, 0.3165, 0.9653], ["O", 0.6666, 0.4956, 0.9211], ["O", 0.7957, 0.865, 0.652], ["Mg", 0.0585, 0.2581, 0.7231], ["O", 0.1701, 0.3363, 0.6046], ["O", 0.8228, 0.1429, 0.604], ["O", 0.8154, 0.6814, 0.6026], ["O", 0.6311, 0.321, 0.6023], ["Nb", 0.983, 0.6752, 0.9439], ["O", 0.8639, 0.6564, 0.8679], ["O", 0.8258, 0.6632, 0.9672], ["O", 0.3285, 0.0415, 0.7041], ["O", 0.7609, 0.0135, 0.7648], ["O", 0.3291, 0.1485, 0.6022], ["Nb", 0.5215, 0.2993, 0.848], ["O", 0.517, 0.4971, 0.966], ["Nb", 0.4978, 0.1803, 0.6286], ["O", 0.4986, 0.1735, 0.9223], ["O", 0.656, 0.8305, 0.6037], ["Nb", 0.7937, 0.2717, 0.6808], ["Mg", 0.4445, 0.4381, 0.7363], ["O", 0.9918, 0.5078, 0.6025], ["Nb", 0.6687, 0.3183, 0.7693], ["O", 0.0147, 0.1645, 0.9146], ["Mg", 0.8182, 0.5663, 0.7114], ["Nb", 0.1384, 0.5609, 0.6846], ["Nb", 0.8945, 0.1827, 0.7865], ["Mg", 0.3406, 0.5042, 0.6246], ["O", 0.7374, 0.583, 0.6542], ["O", 0.8265, 0.1882, 0.9659], ["O", 0.8566, 0.2187, 0.7145], ["Nb", 0.6928, 0.1818, 0.9385], ["O", 0.354, 0.4382, 0.7724], ["O", 0.5051, 0.5847, 0.6531], ["O", 0.9197, 0.2441, 0.6591], ["O", 0.2026, 0.5401, 0.6482], ["O", 0.1475, 0.8192, 0.9641], ["Mg", 0.9967, 0.1733, 0.6255], ["Nb", 0.2708, 0.1426, 0.6827], ["O", 0.6511, 0.181, 0.647], ["O", 0.3423, 0.1916, 0.9665], ["Nb", 0.6837, 0.0274, 0.7295], ["O", 0.1784, 0.4485, 0.7062], ["O", 0.8045, 0.2963, 0.7932], ["Nb", 0.1457, 0.6546, 0.6225], ["O", 0.4794, 0.2971, 0.7584], ["O", 0.3405, 0.2856, 0.8337], ["O", 0.3686, 0.3321, 0.6998], ["O", 0.3331, 0.3137, 0.9205], ["Mg", 0.1586, 0.9849, 0.6241], ["O", 0.652, 0.0139, 0.9208], ["Nb", 0.686, 0.6888, 0.6304], ["O", 0.6122, 0.5634, 0.7112], ["O", 0.0195, 0.975, 0.861], ["O", 0.3224, 0.6643, 0.6026], ["Nb", 0.4235, 0.928, 0.687]]}, "structure_after_r2scan": {"lattice_angstrom": [[9.228, 5.328, 0.0], [-9.228, 5.328, 0.0], [0.0, 0.0, 48.181]], "sites_fractional": [["Si", 0.9952, 0.4957, 0.568], ["Si", 0.1653, 0.8306, 0.5672], ["Si", 1.0, 0.002, 0.5695], ["Si", 0.1677, 0.3323, 0.5699], ["Si", 0.3329, 0.6659, 0.5683], ["Si", 0.3315, 0.1653, 0.568], ["Si", 0.503, 0.503, 0.5686], ["Si", 0.6658, 0.8314, 0.5698], ["Si", 0.4979, 0.0002, 0.5685], ["Si", 0.6606, 0.3301, 0.5687], ["Si", 0.8307, 0.6676, 0.5684], ["Si", 0.8281, 0.1601, 0.57], ["C", 0.1643, 0.6633, 0.5554], ["C", 0.3316, 0.9979, 0.5552], ["C", 0.1662, 0.167, 0.5556], ["C", 0.3334, 0.4997, 0.5562], ["C", 0.4995, 0.8335, 0.5565], ["C", 0.4976, 0.3336, 0.5556], ["C", 0.6664, 0.6678, 0.5551], ["C", 0.8315, 0.9971, 0.5561], ["C", 0.6654, 0.1659, 0.5559], ["C", 0.8297, 0.4984, 0.5565], ["C", 0.9995, 0.8335, 0.5561], ["C", 0.9975, 0.3297, 0.557], ["Si", 0.1663, 0.6659, 0.5163], ["Si", 0.3331, 0.9996, 0.5162], ["Si", 0.1665, 0.1669, 0.5167], ["Si", 0.3333, 0.4995, 0.5168], ["Si", 0.5004, 0.8335, 0.5168], ["Si", 0.4993, 0.3335, 0.5165], ["Si", 0.6667, 0.6673, 0.5164], ["Si", 0.8329, 0.9992, 0.5169], ["Si", 0.6666, 0.1665, 0.5167], ["Si", 0.8323, 0.4994, 0.5167], ["Si", 0.9997, 0.8337, 0.5167], ["Si", 0.9994, 0.3321, 0.5171], ["C", 0.1667, 0.5, 0.5036], ["C", 0.3333, 0.8333, 0.5036], ["C", 0.1667, 1.0, 0.5036], ["C", 0.3333, 0.3333, 0.5036], ["C", 0.5, 0.6667, 0.5036], ["C", 0.5, 0.1667, 0.5036], ["C", 0.6667, 0.5, 0.5036], ["C", 0.8333, 0.8333, 0.5036], ["C", 0.6667, 1.0, 0.5036], ["C", 0.8333, 0.3333, 0.5036], ["C", 0.0, 0.6667, 0.5036], ["C", 0.0, 0.1667, 0.5036], ["Si", 0.1667, 0.5, 0.4643], ["Si", 0.3333, 0.8333, 0.4643], ["Si", 0.1667, 1.0, 0.4643], ["Si", 0.3333, 0.3333, 0.4643], ["Si", 0.5, 0.6667, 0.4643], ["Si", 0.5, 0.1667, 0.4643], ["Si", 0.6667, 0.5, 0.4643], ["Si", 0.8333, 0.8333, 0.4643], ["Si", 0.6667, 1.0, 0.4643], ["Si", 0.8333, 0.3333, 0.4643], ["Si", 0.0, 0.6667, 0.4643], ["Si", 0.0, 0.1667, 0.4643], ["C", 0.1667, 0.6667, 0.4512], ["C", 0.3333, 0.0, 0.4512], ["C", 0.1667, 0.1667, 0.4512], ["C", 0.3333, 0.5, 0.4512], ["C", 0.5, 0.8333, 0.4512], ["C", 0.5, 0.3333, 0.4512], ["C", 0.6667, 0.6667, 0.4512], ["C", 0.8333, 0.0, 0.4512], ["C", 0.6667, 0.1667, 0.4512], ["C", 0.8333, 0.5, 0.4512], ["C", 0.0, 0.8333, 0.4512], ["C", 0.0, 0.3333, 0.4512], ["Si", 0.1667, 0.6667, 0.412], ["Si", 0.3333, 0.0, 0.412], ["Si", 0.1667, 0.1667, 0.412], ["Si", 0.3333, 0.5, 0.412], ["Si", 0.5, 0.8333, 0.412], ["Si", 0.5, 0.3333, 0.412], ["Si", 0.6667, 0.6667, 0.412], ["Si", 0.8333, 0.0, 0.412], ["Si", 0.6667, 0.1667, 0.412], ["Si", 0.8333, 0.5, 0.412], ["Si", 0.0, 0.8333, 0.412], ["Si", 0.0, 0.3333, 0.412], ["C", 1.0, 0.5, 0.399], ["C", 0.1667, 0.8333, 0.399], ["C", 0.0, 0.0, 0.399], ["C", 0.1667, 0.3333, 0.399], ["C", 0.3333, 0.6667, 0.399], ["C", 0.3333, 0.1667, 0.399], ["C", 0.5, 0.5, 0.399], ["C", 0.6667, 0.8333, 0.399], ["C", 0.5, 1.0, 0.399], ["C", 0.6667, 0.3333, 0.399], ["C", 0.8333, 0.6667, 0.399], ["C", 0.8333, 0.1667, 0.399], ["Si", 1.0, 0.5, 0.3597], ["Si", 0.1667, 0.8333, 0.3597], ["Si", 0.0, 0.0, 0.3597], ["Si", 0.1667, 0.3333, 0.3597], ["Si", 0.3333, 0.6667, 0.3597], ["Si", 0.3333, 0.1667, 0.3597], ["Si", 0.5, 0.5, 0.3597], ["Si", 0.6667, 0.8333, 0.3597], ["Si", 0.5, 1.0, 0.3597], ["Si", 0.6667, 0.3333, 0.3597], ["Si", 0.8333, 0.6667, 0.3597], ["Si", 0.8333, 0.1667, 0.3597], ["C", 0.1667, 0.6667, 0.3467], ["C", 0.3333, 0.0, 0.3467], ["C", 0.1667, 0.1667, 0.3467], ["C", 0.3333, 0.5, 0.3467], ["C", 0.5, 0.8333, 0.3467], ["C", 0.5, 0.3333, 0.3467], ["C", 0.6667, 0.6667, 0.3467], ["C", 0.8333, 0.0, 0.3467], ["C", 0.6667, 0.1667, 0.3467], ["C", 0.8333, 0.5, 0.3467], ["C", 0.0, 0.8333, 0.3467], ["C", 0.0, 0.3333, 0.3467], ["H", 0.1667, 0.6667, 0.3244], ["H", 0.3333, 0.0, 0.3244], ["H", 0.1667, 0.1667, 0.3244], ["H", 0.3333, 0.5, 0.3244], ["H", 0.5, 0.8333, 0.3244], ["H", 0.5, 0.3333, 0.3244], ["H", 0.6667, 0.6667, 0.3244], ["H", 0.8333, 0.0, 0.3244], ["H", 0.6667, 0.1667, 0.3244], ["H", 0.8333, 0.5, 0.3244], ["H", 0.0, 0.8333, 0.3244], ["H", 0.0, 0.3333, 0.3244], ["Si", 0.9986, 0.5019, 0.0001], ["Si", 0.1664, 0.8326, 0.9994], ["Si", 0.0041, 0.0024, 0.9996], ["Si", 0.167, 0.3314, 0.9989], ["Si", 0.3374, 0.6699, 0.9994], ["Si", 0.3353, 0.1701, 0.0004], ["Si", 0.5029, 0.4996, 0.0001], ["Si", 0.6676, 0.8343, 0.9999], ["Si", 0.505, 0.0009, 0.9998], ["Si", 0.6641, 0.3296, 0.0006], ["Si", 0.8318, 0.6657, 0.002], ["Si", 0.834, 0.1698, 0.0001], ["C", 0.1684, 0.6673, 0.0124], ["C", 0.3345, 0.0001, 0.0115], ["C", 0.1682, 0.1675, 0.0135], ["C", 0.3344, 0.5003, 0.0116], ["C", 0.502, 0.8343, 0.0135], ["C", 0.5012, 0.334, 0.0138], ["C", 0.6667, 0.6678, 0.0133], ["C", 0.8355, 0.002, 0.012], ["C", 0.6677, 0.1669, 0.0138], ["C", 0.8313, 0.4981, 0.0134], ["C", 0.0009, 0.8337, 0.0129], ["C", 0.002, 0.336, 0.0121], ["Si", 0.1671, 0.6668, 0.0519], ["Si", 0.3333, 0.9997, 0.0517], ["Si", 0.1669, 0.1669, 0.0522], ["Si", 0.3334, 0.4998, 0.0516], ["Si", 0.5004, 0.8335, 0.0522], ["Si", 0.5001, 0.3334, 0.0525], ["Si", 0.6662, 0.6668, 0.0524], ["Si", 0.8336, 0.0004, 0.0518], ["Si", 0.6667, 0.1665, 0.0525], ["Si", 0.8326, 0.499, 0.0525], ["Si", 0.0005, 0.8338, 0.0522], ["Si", 0.0005, 0.3339, 0.0518], ["C", 0.1667, 0.5, 0.0652], ["C", 0.3333, 0.8333, 0.0652], ["C", 0.1667, 1.0, 0.0652], ["C", 0.3333, 0.3333, 0.0652], ["C", 0.5, 0.6667, 0.0652], ["C", 0.5, 0.1667, 0.0652], ["C", 0.6667, 0.5, 0.0652], ["C", 0.8333, 0.8333, 0.0652], ["C", 0.6667, 1.0, 0.0652], ["C", 0.8333, 0.3333, 0.0652], ["C", 0.0, 0.6667, 0.0652], ["C", 0.0, 0.1667, 0.0652], ["Si", 0.1667, 0.5, 0.1045], ["Si", 0.3333, 0.8333, 0.1045], ["Si", 0.1667, 1.0, 0.1045], ["Si", 0.3333, 0.3333, 0.1045], ["Si", 0.5, 0.6667, 0.1045], ["Si", 0.5, 0.1667, 0.1045], ["Si", 0.6667, 0.5, 0.1045], ["Si", 0.8333, 0.8333, 0.1045], ["Si", 0.6667, 1.0, 0.1045], ["Si", 0.8333, 0.3333, 0.1045], ["Si", 0.0, 0.6667, 0.1045], ["Si", 0.0, 0.1667, 0.1045], ["C", 0.1667, 0.6667, 0.1176], ["C", 0.3333, 0.0, 0.1176], ["C", 0.1667, 0.1667, 0.1176], ["C", 0.3333, 0.5, 0.1176], ["C", 0.5, 0.8333, 0.1176], ["C", 0.5, 0.3333, 0.1176], ["C", 0.6667, 0.6667, 0.1176], ["C", 0.8333, 0.0, 0.1176], ["C", 0.6667, 0.1667, 0.1176], ["C", 0.8333, 0.5, 0.1176], ["C", 0.0, 0.8333, 0.1176], ["C", 0.0, 0.3333, 0.1176], ["Si", 0.1667, 0.6667, 0.1568], ["Si", 0.3333, 0.0, 0.1568], ["Si", 0.1667, 0.1667, 0.1568], ["Si", 0.3333, 0.5, 0.1568], ["Si", 0.5, 0.8333, 0.1568], ["Si", 0.5, 0.3333, 0.1568], ["Si", 0.6667, 0.6667, 0.1568], ["Si", 0.8333, 0.0, 0.1568], ["Si", 0.6667, 0.1667, 0.1568], ["Si", 0.8333, 0.5, 0.1568], ["Si", 0.0, 0.8333, 0.1568], ["Si", 0.0, 0.3333, 0.1568], ["C", 1.0, 0.5, 0.1697], ["C", 0.1667, 0.8333, 0.1697], ["C", 0.0, 0.0, 0.1697], ["C", 0.1667, 0.3333, 0.1697], ["C", 0.3333, 0.6667, 0.1697], ["C", 0.3333, 0.1667, 0.1697], ["C", 0.5, 0.5, 0.1697], ["C", 0.6667, 0.8333, 0.1697], ["C", 0.5, 1.0, 0.1697], ["C", 0.6667, 0.3333, 0.1697], ["C", 0.8333, 0.6667, 0.1697], ["C", 0.8333, 0.1667, 0.1697], ["Si", 1.0, 0.5, 0.209], ["Si", 0.1667, 0.8333, 0.209], ["Si", 0.0, 0.0, 0.209], ["Si", 0.1667, 0.3333, 0.209], ["Si", 0.3333, 0.6667, 0.209], ["Si", 0.3333, 0.1667, 0.209], ["Si", 0.5, 0.5, 0.209], ["Si", 0.6667, 0.8333, 0.209], ["Si", 0.5, 1.0, 0.209], ["Si", 0.6667, 0.3333, 0.209], ["Si", 0.8333, 0.6667, 0.209], ["Si", 0.8333, 0.1667, 0.209], ["C", 0.1667, 0.6667, 0.2221], ["C", 0.3333, 0.0, 0.2221], ["C", 0.1667, 0.1667, 0.2221], ["C", 0.3333, 0.5, 0.2221], ["C", 0.5, 0.8333, 0.2221], ["C", 0.5, 0.3333, 0.2221], ["C", 0.6667, 0.6667, 0.2221], ["C", 0.8333, 0.0, 0.2221], ["C", 0.6667, 0.1667, 0.2221], ["C", 0.8333, 0.5, 0.2221], ["C", 0.0, 0.8333, 0.2221], ["C", 0.0, 0.3333, 0.2221], ["H", 0.1667, 0.6667, 0.2443], ["H", 0.3333, 0.0, 0.2443], ["H", 0.1667, 0.1667, 0.2443], ["H", 0.3333, 0.5, 0.2443], ["H", 0.5, 0.8333, 0.2443], ["H", 0.5, 0.3333, 0.2443], ["H", 0.6667, 0.6667, 0.2443], ["H", 0.8333, 0.0, 0.2443], ["H", 0.6667, 0.1667, 0.2443], ["H", 0.8333, 0.5, 0.2443], ["H", 0.0, 0.8333, 0.2443], ["H", 0.0, 0.3333, 0.2443], ["O", 0.6605, 0.8238, 0.9658], ["O", 0.6466, 0.1242, 0.7519], ["Nb", 0.7759, 0.4685, 0.8891], ["O", 0.4512, 0.0961, 0.8674], ["O", 0.7463, 0.3454, 0.8584], ["O", 0.5464, 0.7072, 0.919], ["Nb", 0.9393, 0.9047, 0.6857], ["O", 0.5839, 0.2926, 0.8078], ["Nb", 0.5021, 0.8183, 0.9392], ["O", 0.4384, 0.2735, 0.6535], ["O", 0.5154, 0.5222, 0.6026], ["O", 0.0038, 0.1603, 0.8184], ["O", 0.6843, 0.357, 0.6873], ["Nb", 0.5684, 0.449, 0.6774], ["O", 0.2081, 0.1, 0.7925], ["O", 0.0937, 0.6813, 0.6553], ["O", 0.4993, 0.0083, 0.6029], ["O", 0.9836, 0.6006, 0.91], ["O", 0.1155, 0.0752, 0.706], ["O", 0.3614, 0.8529, 0.9186], ["O", 0.356, 0.6894, 0.9657], ["O", 0.7895, 0.3232, 0.9134], ["O", 0.6478, 0.3104, 0.9665], ["Nb", 0.01, 0.8293, 0.885], ["Mg", 0.7043, 0.694, 0.9391], ["O", 0.4978, 0.8614, 0.6587], ["O", 0.9485, 0.458, 0.6938], ["O", 0.9129, 0.792, 0.9211], ["O", 0.1905, 0.0171, 0.9147], ["O", 0.8179, 0.9312, 0.7096], ["Nb", 0.1373, 0.1637, 0.9388], ["O", 0.1017, 0.0272, 0.6578], ["O", 0.6335, 0.0752, 0.6974], ["Mg", 0.1376, 0.1045, 0.8319], ["O", 0.7832, 0.4484, 0.7491], ["O", 0.527, 0.003, 0.9662], ["O", 0.2689, 0.7112, 0.7006], ["O", 0.0129, 0.0154, 0.6031], ["O", 0.3289, 0.0139, 0.6479], ["Mg", 0.6433, 0.981, 0.6261], ["O", 0.1642, 0.8204, 0.602], ["O", 0.1918, 0.8465, 0.8772], ["O", 0.0787, 0.2694, 0.7608], ["O", 0.9862, 0.5215, 0.9662], ["Nb", 0.3817, 0.2626, 0.7916], ["O", 0.9378, 0.7478, 0.6984], ["Nb", 0.4933, 0.3394, 0.9399], ["O", 0.0202, 0.0119, 0.9659], ["Nb", 0.3405, 0.9937, 0.9008], ["O", 0.5717, 0.4132, 0.8747], ["O", 0.5352, 0.8469, 0.7227], ["O", 0.159, 0.3134, 0.9653], ["O", 0.6735, 0.4938, 0.9219], ["O", 0.804, 0.8387, 0.6534], ["Mg", 0.0783, 0.2305, 0.7216], ["O", 0.1732, 0.3341, 0.6039], ["O", 0.8195, 0.1399, 0.6036], ["O", 0.8193, 0.6755, 0.6022], ["O", 0.634, 0.3126, 0.6024], ["Nb", 0.9863, 0.6726, 0.9449], ["O", 0.8635, 0.6498, 0.8692], ["O", 0.8291, 0.6622, 0.9676], ["O", 0.3475, 0.0054, 0.7009], ["O", 0.8042, 0.0074, 0.7656], ["O", 0.333, 0.1494, 0.6018], ["Nb", 0.5402, 0.2745, 0.8491], ["O", 0.5197, 0.494, 0.966], ["Nb", 0.4992, 0.1656, 0.6278], ["O", 0.4989, 0.1683, 0.9229], ["O", 0.6593, 0.8238, 0.6043], ["Nb", 0.7964, 0.2512, 0.6815], ["Mg", 0.4675, 0.403, 0.7373], ["O", 0.9957, 0.505, 0.6028], ["Nb", 0.6846, 0.2913, 0.7706], ["O", 0.0138, 0.1557, 0.9155], ["Mg", 0.8277, 0.5406, 0.7118], ["Nb", 0.1463, 0.5342, 0.6841], ["Nb", 0.9369, 0.1826, 0.7859], ["Mg", 0.3448, 0.4983, 0.624], ["O", 0.735, 0.5548, 0.6519], ["O", 0.8266, 0.184, 0.9662], ["O", 0.8759, 0.1985, 0.7149], ["Nb", 0.6924, 0.1753, 0.9392], ["O", 0.3823, 0.4115, 0.7735], ["O", 0.5086, 0.5674, 0.6541], ["O", 0.9228, 0.2327, 0.6584], ["O", 0.2056, 0.5259, 0.6469], ["O", 0.1488, 0.8172, 0.9647], ["Mg", 0.9966, 0.1784, 0.6234], ["Nb", 0.2849, 0.1138, 0.6818], ["O", 0.6473, 0.162, 0.6483], ["O", 0.3434, 0.1903, 0.9666], ["Nb", 0.7183, 0.0131, 0.7311], ["O", 0.1883, 0.4122, 0.7015], ["O", 0.8372, 0.2865, 0.7918], ["Nb", 0.1499, 0.6506, 0.6229], ["O", 0.4877, 0.2512, 0.7588], ["O", 0.3611, 0.2609, 0.8339], ["O", 0.3857, 0.3001, 0.7011], ["O", 0.3354, 0.3111, 0.9208], ["Mg", 0.1615, 0.9858, 0.6222], ["O", 0.6509, 0.0083, 0.921], ["Nb", 0.6894, 0.6724, 0.6302], ["O", 0.6222, 0.5411, 0.7115], ["O", 0.0245, 0.9656, 0.8615], ["O", 0.3245, 0.6615, 0.6028], ["Nb", 0.4454, 0.8913, 0.6922]]}, "definitions": "The barrier for holes is the channel's valence edge less the insulator's, and that for electrons is the insulator's conduction edge less the channel's. By our own rule, the glass's valence edge passes over one filled level for every 20 anions, which in oxides usually puts it 0.2 to 0.7 eV under the highest, and with nitrogen can put it further. Its conduction edge passes over up to as many empty levels that are spread over fewer than ten atoms.", "run_times": ["r²SCAN and HSE06 on the channel's crystal (8 atoms): 8 s on 16 vCPUs (Intel Xeon).", "melt, quench and vibrations of the glass with PET-MAD, 6 runs (104 atoms): 2,151 to 2,569 s each on 4 vCPUs (AMD EPYC).", "r²SCAN relaxation of the glass in the DFT code, 6 runs (104 atoms): 253 to 961 s each on 16 vCPUs (AMD EPYC, Intel Xeon).", "levels of the glass in the DFT code, once with HSE06 and twice with dielectric-dependent PBE0, 6 runs (104 atoms): 271 to 392 s each on 16 vCPUs (AMD EPYC).", "melt and quench of the insulator on the channel with PET-MAD, 10 runs (275 atoms): 616 to 1,737 s each on 16 vCPUs (AMD EPYC, Intel Xeon).", "r²SCAN relaxation of the stack in the DFT code, 10 runs (371 atoms): 213 to 599 s each on 16 vCPUs (AMD EPYC, Intel Xeon)."]}